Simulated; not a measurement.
{"formula": "TlCoNbS3", "space_group": "P2_1/m", "property": "orbital make-up of the electronic states", "method": {"name": "r²SCAN, with Löwdin's projections of the states", "program": "our DFT code", "known_error": "In our tests on 61 crystals, our DFT code and VASP agreed within 0.05 eV on a centre and 1 point on a share nine times in ten, but another choice of orbitals often changes a share by 10 to 60% of itself, and typically moves a centre by 0.1 eV, or by 0.3 for an early metal's d and 0.7 for a metal's p."}, "notes": ["Our DFT code projects the states on free atoms' orbitals, made orthogonal by Löwdin's method, and our own script averages over energy, so counts and shares are approximate.", "A shell's centre is the mean energy of the middle 80% of its filled states, over all its element's atoms, and its marks are the means around their 10% and 90% points. Its count includes its share of the bonds, so a formally empty shell has one too.", "Energies are from the valence-band top, and states are counted down to −12 eV, or −17 for Tl 6s, Tl 6p, Nb 4d and S 3p. A shell may have gaps between its marks, so its centre is a mean and needn't be a level. Weight in a distant band can pull a mark far out, and the centre too.", "The shares of the highest filled and the lowest empty state are means over any states that are degenerate with them. Those within 0.3 eV can differ, since a flatter band nearby can outweigh that state.", "The rest of the states lies in shells that aren't named, such as most elements' outer s, or in no orbital, as between the atoms. Most metals' empty p shells aren't projected on, so their neighbours' counts and shares take in part of that weight.", "These states are calculated without spin–orbit coupling, which would split Tl 6p.", "The remaining notes are on the crystal's structure and ground state.", "r²SCAN's large moments can open a gap in a chalcogenide or pnictide of Fe, Co or Ni that is really a metal, as FeSe is, though a real gap may also be over twice as wide.", "r²SCAN can choose the wrong magnetic order, or give one to a crystal that really has none.", "r²SCAN puts the magnetic metals Cr, Fe and Co too low in energy beside many of their compounds, so this crystal's energy above the hull may be too high."], "caution": "The crystal's structure or ground state is in some doubt; see the notes after the results.", "values": {"filled_shells": {"Tl 6s": {"electrons_per_atom": 1.8, "centre_eV": -5.48, "lower_mark_eV": -7.5, "upper_mark_eV": -2.6}, "Tl 6p": {"electrons_per_atom": 0.9, "centre_eV": null, "lower_mark_eV": null, "upper_mark_eV": -1.6}, "Co 3d": {"electrons_per_atom": 7.7, "centre_eV": -2.4, "lower_mark_eV": -4.9, "upper_mark_eV": -0.7}, "Nb 4d": {"electrons_per_atom": 4.0, "centre_eV": null, "lower_mark_eV": null, "upper_mark_eV": -0.9}, "S 3p": {"electrons_per_atom": 4.6, "centre_eV": -4.12, "lower_mark_eV": -6.2, "upper_mark_eV": -1.7}}, "shares_within_0.3_eV_of_the_valence_band_top_percent": {"Co 3d": 44, "Nb 4d": 32, "S 3p": 17, "Tl 6p": 2, "Tl 6s": 1, "the rest": 4}, "shares_within_0.3_eV_of_the_conduction_band_bottom_percent": {"Nb 4d": 55, "S 3p": 17, "Co 3d": 15, "Tl 6p": 7, "Tl 6s": 1, "the rest": 6}, "shares_of_the_highest_filled_state_percent": {"Nb 4d": 42, "Co 3d": 35, "S 3p": 16, "Tl 6p": 2, "Tl 6s": 1, "the rest": 4}, "shares_of_the_lowest_empty_state_percent": {"Nb 4d": 57, "Co 3d": 16, "S 3p": 14, "Tl 6p": 6, "the rest": 6}}, "structure": {"cell": {"a": 8.001, "b": 3.51, "c": 9.89, "beta": 116.21}, "sites": [["Tl", "2e", 0.2977, 0.25, 0.2915], ["Co", "2e", 0.0812, 0.25, 0.6067], ["Nb", "2e", 0.707, 0.25, 0.1758], ["S", "2e", 0.083, 0.25, 0.8339], ["S", "2e", 0.5504, 0.25, 0.8821], ["S", "2e", 0.7685, 0.25, 0.4374]], "relaxed_in": "r²SCAN", "starting_structure": "a calculated one from the Alexandria database"}, "ground_state": {"method": "r²SCAN", "program": "our DFT code", "energy_above_hull_meV_per_atom": 34, "magnetic_order": "antiferromagnetic", "kind_of_order_is_decided_in_this_method": false}, "notes_on_the_results": {"notes": ["Part of Tl 6p lies far down, among the s bands, which pull its lower mark down to −14.0 eV, and can pull its centre too, which comes out at −6.10 eV, so neither is given as a value.", "Part of Nb 4d lies far down, among the s bands, which pull its lower mark down to −9.6 eV, and can pull its centre too, which comes out at −3.74 eV, so neither is given as a value.", "The remaining notes are on the crystal's structure and ground state.", "The crystal's relaxation moved far from the starting structure.", "The magnetic order is undecided, since the lowest states are too close to rank with confidence."]}, "run_times": {"this_property": ["Our DFT code, r²SCAN single point with density of states (24 atoms, 120 k-points, 384-point k-mesh for the density of states, spin-polarised): 6.2 min on 16 vCPUs (Intel Xeon)."]}}